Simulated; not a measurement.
{"formula": "BaSO4", "space_group": "Pnma", "property": "the electronic and static permittivities, Born charges and optical vibrations at Γ", "method": {"name": "the dielectric response, starting from the crystal as relaxed in PBE", "program": "our DFT code", "run_in": "PBE", "as_run": ["Our DFT code calculated the response to a field and the vibrations at Γ by perturbation theory in PBE, for the relaxed crystal."], "by_quantity": ["birefringence: PBE, of the electrons alone, at long wavelengths; in size", "refractive index: PBE, of the electrons alone, at long wavelengths"], "in_general": "Perturbation theory gives the electronic permittivity and, except in most magnets, the Born charges. Where it can't take the ground state's functional, another stands in. Harmonic vibrations give the ions' part. Against measurements, r²SCAN's electronic permittivity was typically 5% off (HSE06's 2%), at worst 31% high or 66% low, and the top frequency 3%. Across 120 crystals, r²SCAN's static permittivity was typically 4% off below 20, and 21% above. Our DFT code gives the electrons' response and force constants. A repeat uses VASP. Our own scripts take slopes where runs give only forces or Berry phases, impose symmetry and sum rules, find the modes, and apply Gonze and Lee's formulas."}, "notes": ["Our DFT code calculated the response to a field and the vibrations at Γ by perturbation theory in PBE, for the relaxed crystal."], "caution": "Some of these results are doubtful; see the notes after them.", "values": {"electronic_permittivity": 2.81, "static_permittivity": null, "refractive_index": 1.677, "birefringence": 0.015, "lowest_optical_vibration_at_Γ_in_cm⁻¹": 31, "highest_vibration_at_Γ_without_the_longitudinal_shift_in_cm⁻¹": 1176, "highest_vibration_at_Γ_with_the_longitudinal_shift_in_cm⁻¹": 1188}, "structure": {"cell": {"a": 8.984, "b": 5.553, "c": 7.263}, "sites": [["Ba", "4c", 0.1857, 0.25, 0.1564], ["S", "4c", 0.0619, 0.25, 0.6899], ["O", "4c", 0.1821, 0.25, 0.5479], ["O", "4c", 0.4109, 0.25, 0.892], ["O", "8d", 0.0802, 0.0305, 0.8104]], "relaxed_in": "PBE", "starting_structure": "a measured one from the Crystallography Open Database"}, "notes_on_the_results": {"notes": ["Electronic permittivity ε∞, with the ions held: 2.85 along a, 2.80 along b and 2.80 along c, with a mean of 2.81. Well below the gap and above the vibrations, the mean gives a refractive index of 1.677, and the birefringence is 0.015.", "Born charges in e, as means over directions: Ba +2.80, S +3.41, O1 −1.52 (principal values −2.32, −1.18 and −1.07), O2 −1.48 (principal values −2.48, −1.02 and −0.95), O3 −1.61 (principal values −2.33, −1.28 and −1.21).", "The static permittivity is too unsure to count as a result. It rests on a polar vibration so soft, at 43 cm⁻¹, that a small error in the forces would change it by more than a fifth. As calculated, the static permittivity would be 9.90 along a, 30.8 along b and 10.2 along c, with a mean of 17.0. The polar vibrations' mean frequency, weighted by what each adds and taken over inverse squares, is only roughly 53 cm⁻¹.", "Optical vibrations at Γ, without the longitudinal shift, run from 31 to 1176 cm⁻¹, and number 69. The lowest one's kinetic energy is 77% Ba and 23% O, and the highest one's 54% O and 46% S. With the field that a long polar wave brings, the highest frequency in any direction is 1188 cm⁻¹."], "on_the_method": {"caveats": ["The static permittivity is too unsure to count as a result. It rests on a polar vibration so soft, at 43 cm⁻¹, that a small error in the forces would change it by more than a fifth."]}}, "run_times": {"this_calculation": ["Our DFT code, PBE DFPT Γ-point phonons, permittivity and Born charges with their ground state (24 atoms, 24 k-points): 4.6 min on 16 vCPUs (AMD EPYC)."]}}